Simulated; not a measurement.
{"formula": "K2Al2O3F2", "space_group": "C2/m", "property": "large polarons", "method": {"name": "r²SCAN, by Fröhlich's model and Feynman's solution of it, from the band masses, the Born charges and the vibrations at Γ", "program": "dft", "known_error": "In our tests on six simple semiconductors and halides, the electrons' coupling lay within 20% of the value that follows from measurements in five (listed by Devreese, arXiv:cond-mat/0004497) and was half of it in CuCl (whose measured phonon we took from memory), and holes, edges of d or f bands and compounds of Pb, Bi or Po weren't tested."}, "notes": ["Masses are in electron masses, at the polar phonons' energy from each band edge, and α is the Fröhlich coupling. The model leaves out short-range forces, which can trap a carrier whatever its α.", "The remaining notes are on the crystal's structure and ground state.", "The gap in r²SCAN is typically 20 to 30% too narrow, by our tests."], "caution": "Some of these results are doubtful; see the notes after them.", "values": {"electron_frohlich_coupling": 4.69, "electron_polaron_binding_meV": 189, "electron_polaron_mass_m_e": 1.7, "hole_frohlich_coupling": 11.9, "hole_polaron_binding_meV": null, "hole_polaron_mass_m_e": null, "mean_longitudinal_polar_phonon_meV": 38}, "structure": {"cell": {"a": 11.251, "b": 8.147, "c": 6.087, "beta": 91.72}, "sites": [["K", "4i", 0.1002, 0, 0.7421], ["K", "4i", 0.3387, 0, 0.3311], ["Al", "8j", 0.1257, 0.2982, 0.1468], ["O", "4e", 0.25, 0.25, 0], ["O", "4g", 0, 0.2363, 0], ["O", "4i", 0.3762, 0, 0.7646], ["F", "8j", 0.1318, 0.1834, 0.388]], "relaxed_in": "r²SCAN", "starting_structure": "a calculated one from the Materials Project"}, "ground_state": {"method": "r²SCAN", "program": "dft", "energy_above_hull_meV_per_atom": 23, "magnetic_order": "none"}, "notes_on_the_results": {"notes": ["ε∞ is 2.20 and ε₀ is 7.72, and 1/ε∞ − 1/ε₀, as a mean over directions, is 0.320. The longitudinal polar modes that screen most lie between 14 and 124 meV. One mean stands for them only roughly.", "Electrons, at Γ: the conductivity mass is 0.50, and α uses ⟨√m⟩² = 0.50. Summed over the polar modes, α is 4.69, and with a mean phonon of 38 meV the length √(ħ/2mω) is 14.2 Å. The polaron is bound by 189 meV, and its mass is 1.7.", "Holes, at Γ: the conductivity mass is 2.3, and α uses ⟨√m⟩² = 3.4. Summed over the polar modes, α is 11.87, and with a mean phonon of 38 meV the length √(ħ/2mω) is 5.4 Å. The polaron is bound by 680 meV, and its mass is 2900. With the band's anisotropy, the coupling is taken to add to the polaron's mass as α = 16.52 would in a round band. By direction and band, the masses run from about 1.1 to 21 or more, so one mass stands for them only roughly. The polaron's binding and mass count as no value, since so strongly coupled a carrier may well trap itself and hop, which a large polaron's model doesn't describe."]}, "run_times": {"this_property": ["r²SCAN DFPT Γ-point phonons, permittivity and Born charges with their ground state (18 atoms, 32 k-points, further k-points of its own for the field's response): 32 s on 16 vCPUs (AMD EPYC).", "r²SCAN single point with band energies (18 atoms, 32 k-points, bands at 105 k-points): 14 s on 16 vCPUs (AMD EPYC).", "Together these used 12 vCPU-minutes."]}}